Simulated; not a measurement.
{"formula": "Ag2MnBr5", "space_group": "Cm", "property": "relaxed structure and formation energy", "method": {"name": "r²SCAN+U+rVV10 (U = 1.7 eV on Mn)", "program": "dft", "known_error": "On oxides and halides with a U in our tests, it missed measured formation enthalpies by 0.03 eV per atom and volumes by 2% on average. Its competing phases and elements may have used any of our builds. Put on one zero, their energies agreed within 0.13 meV per atom in nine of ten, but about one magnetic run in fifty ended in another state."}, "notes": ["The hull is built from a list of measured and predicted phases of these elements, in the same method. Most of those were relaxed by a learned potential and then loosely by DFT, which in a few left the potential's cell as it was.", "The energies of the metals with a U, and of O₂, F₂ and Cl₂, each have a shift that is fitted to measured formation enthalpies.", "The states at the Fermi level are averaged over about 0.1 eV.", "A label such as Br1 counts that element's sites, in the structure's order.", "The formation energy is relative to fcc Ag, Mn's fitted energy and solid Br₂.", "Our list of phases has no other structure of this formula, so none was compared.", "r²SCAN+U+rVV10 can choose the wrong magnetic order, or give one to a crystal that really has none."], "caution": "Some of these results are doubtful; see the notes after them.", "values": {"formation_energy_eV_per_atom": -0.63, "energy_above_hull_meV_per_atom": 74, "band_gap_eV": 0.0, "states_at_fermi_level_per_eV_per_atom": 0.45, "unenhanced_sommerfeld_coefficient_mJ_per_K2_per_mol_of_atoms": 1.06, "density_g_per_cm3": 4.98, "volume_Å3_per_atom": 27.95, "magnetic_order": "antiferromagnetic", "kind_of_order_is_decided_in_this_method": true, "net_moment_μB_per_formula_unit": 0.0, "dimensions_of_bonding": 3, "is_polar": true, "nearest_neighbours_Å": {"Mn–Br": 2.58, "Ag–Br": 2.63}, "neighbours": {"Ag": "5 Br at 2.63 to 2.96 Å [distorted AgBr₅ square pyramid]", "Mn": "6 Br (5 at 2.58 to 2.66 and 1 at 3.23 Å) [MnBr₆ octahedron, uneven bonds, angles 77 to 99°]", "Br1": "2 Mn at 2.58 and 3.23 Å and 2 Ag at 2.96 Å", "Br2": "2 Ag at 2.63 Å and 1 Mn at 2.66 Å", "Br3": "1 Mn at 2.64 Å and 2 Ag at 2.66 Å", "Br4": "1 Mn at 2.61 Å and 2 Ag at 2.71 and 2.73 Å"}, "shortest_distances_of_other_pairs_Å": {"Ag–Mn": 3.52}, "lowest_mixture_of_other_formulas": [{"formula": "Ag3Br4", "space_group": "C2/m", "share_of_atoms": 0.583, "formation_energy_eV_per_atom": -0.397, "structure_is_by_analogy": true}, {"formula": "MnBr2", "space_group": "P-3m1", "share_of_atoms": 0.375, "formation_energy_eV_per_atom": -1.259, "structure_is_from": "the Materials Project"}, {"formula": "Br2", "share_of_atoms": 0.042}], "energy_above_that_mixture_meV_per_atom": 74}, "structure": {"cell": {"a": 10.713, "b": 8.767, "c": 5.803, "beta": 124.85}, "sites": [["Ag", "4b", 0, 0.2311, 0], ["Mn", "2a", 0.2223, 0, 0.8714], ["Br", "2a", 0.21, 0, 0.415], ["Br", "2a", 0.5236, 0, 0.2234], ["Br", "2a", 0.9272, 0, 0.6478], ["Br", "4b", 0.2336, 0.2938, 0.9506]], "relaxed_in": "r²SCAN+U+rVV10 (U = 1.7 eV on Mn)", "before_relaxation": {"source": "a calculated one from the Alexandria database", "space_group": "Cm", "cell": {"a": 10.814, "b": 8.927, "c": 6.519, "beta": 126.85}, "sites": [["Ag", "4b", 0, 0.2126, 0], ["Mn", "2a", 0.1695, 0, 0.7622], ["Br", "2a", 0.1697, 0, 0.3613], ["Br", "2a", 0.4545, 0, 0.0973], ["Br", "2a", 0.8952, 0, 0.5783], ["Br", "4b", 0.1755, 0.2723, 0.8096]]}}, "notes_on_the_results": {"notes": ["DFT reaches this structure both by itself and after a learned potential has taken the relaxation's first steps. No distortion of lower symmetry was looked for, except any that an order of spins or orbitals brings, so the crystal may be unstable against one.", "The crystal's relaxation moved far from the starting structure.", "Through its 5 Br, Ag shares a face with 1 Mn, edges with 1 Ag and 1 Mn, and corners with 3 Ag (Ag–Br–Ag 127 to 161°) and 1 Mn. Through its 6 Br, Mn shares faces with 2 Ag, edges with 2 Ag, and corners with 2 Ag and 2 Mn (Mn–Br–Mn 176°).", "Occupations of the d shells' natural orbitals, out of 1 for each spin, with U = 1.7 eV on Mn: Mn, majority 1.00 × 3, 0.99 × 2 and minority 0.12, 0.09, 0.03 × 3.", "The electrons with a U may settle in several states, and this is the lowest that a search found in this cell.", "The crystal comes out as a metal with its U, which suits insulators: a U favours moments, and an order of charges or orbitals that would open a gap can be missed."]}, "run_times": {"relaxation_and_ground_state": ["The learned potential PET-OMat, first guess at the structure, which DFT may not use (8 atoms): 10 s on 4 vCPUs (AMD EPYC).", "r²SCAN+U+rVV10 single point, 6 runs (spin-polarised): from 20 s (16 atoms, 16 k-points, light settings) to 30 s (8 atoms, 45 k-points) on 4 vCPUs (Intel Xeon), summing to 2.5 min.", "r²SCAN+U+rVV10 single point, 21 runs (spin-polarised): from 5 s (8 atoms, 108 k-points, light settings) to 2.2 min (16 atoms, 192 k-points) on 16 vCPUs, summing to 7.5 min.", "r²SCAN+U+rVV10 search for the lowest filling of the orbitals, 3 runs (spin-polarised, light settings): from 26 s (8 atoms, 12 k-points) to 32 s (16 atoms, 9 k-points) on 4 vCPUs (Intel Xeon), summing to 85 s.", "r²SCAN+U+rVV10 relaxation, 5 runs (spin-polarised): from 11 s (8 atoms, 60 k-points, 8 steps) to 2.5 min (16 atoms, 192 k-points, 7 steps) on 16 vCPUs, summing to 4.1 min.", "r²SCAN+U+rVV10 single point with band energies (16 atoms, 192 k-points, bands at 139 k-points, spin-polarised): 1.9 min on 16 vCPUs (Intel Xeon).", "Together these used 3.9 vCPU-hours."]}}